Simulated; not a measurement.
{"series": "A film of tetragonal (P4mm) BaTiO₃ (001), 17 cation planes thick, at −3% strain, between Pt(001) electrodes", "what_changes": "the film's endings", "about": "These values are gathered from the members' own records, and the series may have further members that aren't given here. A pair of members is compared in the methods that have both. The methods disagree on it if two put it in opposite orders, each by more than any stated margin, and it's otherwise too close to tell if one is within that margin. Signs are counted likewise. A percentage is null where the mean size is within the margin. Agreement between methods doesn't show that they're right.", "quantities": [{"quantity": "the electron barrier at the top electrode, with the polarisation pointing towards it, with HSE06's band edges, in eV", "methods_and_checks": ["Each is a shorted, periodic stack at 0 K, relaxed in r²SCAN+rVV10 in VASP from one domain, with interfaces that the learned potential PET-MAD proposed. The other methods are single points on that structure. The electrodes are strained onto the film, by amounts and in cells that can differ between members. An alloy is one ordered arrangement. A stack with an electrode of pure Fe, Co or Ni has collinear spin, and any other has no spin, even if it's magnetic. A barrier is the distance from the Fermi level to the film's band edge, extrapolated to its outermost cations along the straight line of the electrostatic potential at its middle's atoms, whose slope is the field. In a polar (001) fluorite that line is fitted with a tail from each face, which falls to 31% a plane, so its field is the one that the middle would have without the faces' distortions. The values with HSE06's edges are r²SCAN+rVV10's, moved by HSE06's shift of the edge in the film's bulk, so for one bulk their changes are r²SCAN+rVV10's own. These ideal interfaces miss our marks against measured ones, which are rough, oxidised and full of defects. Our 52 barriers with HSE06's edges are a mean of 0.6 eV (28%) off, counting three that we couldn't calculate as wholly wrong, and their changes between electrodes 0.47 eV (94%), with 71% of signs right. In GaN the Fermi level always came out too near the valence band, by up to 1.2 eV. In our own tests, HSE06 in the whole stack differed from its edges alone by a mean of 0.15 eV, and by up to 0.7 (25%). An electrode twice as thick moved two stacks' barriers by up to 0.07 eV (3%), and Quantum ESPRESSO matched VASP's PBEsol barriers to a mean of 0.01 eV (under 1%). Faces of nearly the same energy can have very different barriers, and the search can miss a lower one. Between HfO₂, Hf₀.₅Zr₀.₅O₂ and ZrO₂ on one electrode, beyond the usual shift between those films, 30% of the barriers differed by over 0.25 eV (14% of their mean), and the worst by 2.5 eV, which can reverse the change on switching. So such a difference may come from the face that was found, and not from the film or electrode."], "members": [{"member": "ending in BaO", "HSE06's edges on r²SCAN+rVV10's line-up": 1.22}, {"member": "ending in TiO₂", "note": "It has doubts on the k-mesh and carriers that may spill into the film in r²SCAN+rVV10.", "HSE06's edges on r²SCAN+rVV10's line-up": 0.42}]}, {"quantity": "the electron barrier at the top electrode, with the polarisation pointing towards it, in eV", "methods_and_checks": ["Each is a shorted, periodic stack at 0 K, relaxed in r²SCAN+rVV10 in VASP from one domain, with interfaces that the learned potential PET-MAD proposed. The other methods are single points on that structure. The electrodes are strained onto the film, by amounts and in cells that can differ between members. An alloy is one ordered arrangement. A stack with an electrode of pure Fe, Co or Ni has collinear spin, and any other has no spin, even if it's magnetic. A barrier is the distance from the Fermi level to the film's band edge, extrapolated to its outermost cations along the straight line of the electrostatic potential at its middle's atoms, whose slope is the field. In a polar (001) fluorite that line is fitted with a tail from each face, which falls to 31% a plane, so its field is the one that the middle would have without the faces' distortions. These ideal interfaces miss our marks against measured ones, which are rough, oxidised and full of defects. Our 52 barriers with HSE06's edges are a mean of 0.6 eV (28%) off, counting three that we couldn't calculate as wholly wrong, and their changes between electrodes 0.47 eV (94%), with 71% of signs right. In GaN the Fermi level always came out too near the valence band, by up to 1.2 eV. In our own tests, HSE06 in the whole stack differed from its edges alone by a mean of 0.15 eV, and by up to 0.7 (25%). An electrode twice as thick moved two stacks' barriers by up to 0.07 eV (3%), and Quantum ESPRESSO matched VASP's PBEsol barriers to a mean of 0.01 eV (under 1%). Faces of nearly the same energy can have very different barriers, and the search can miss a lower one. Between HfO₂, Hf₀.₅Zr₀.₅O₂ and ZrO₂ on one electrode, beyond the usual shift between those films, 30% of the barriers differed by over 0.25 eV (14% of their mean), and the worst by 2.5 eV, which can reverse the change on switching. So such a difference may come from the face that was found, and not from the film or electrode."], "members": [{"member": "ending in BaO", "r²SCAN+rVV10": 0.81, "PBEsol": 0.65, "LDA": 0.55, "RPBE": 0.67, "TASK": 0.96}, {"member": "ending in TiO₂", "note": "It has doubts on the k-mesh and carriers that may spill into the film in r²SCAN+rVV10.", "r²SCAN+rVV10": 0.01, "PBEsol": -0.12, "LDA": -0.14, "RPBE": -0.09, "TASK": 0.12}], "agreement": {"margin": 0.05, "all methods": {"on_each_member's_sign": {"agree": 1, "disagree": 1}, "on_each_pair's_order": {"agree": 1, "disagree": 0}}, "PBEsol against r²SCAN+rVV10": {"on_each_member's_sign": {"agree": 1, "disagree": 0, "too_close_to_tell": 1}, "on_each_pair's_order": {"agree": 1, "disagree": 0}, "mean_difference": -0.145, "mean_absolute_difference_as_percent_of_the_mean_size": 35.4, "mean_absolute_difference_in_changes_between_members_as_percent_of_their_mean_size": 3.8}, "LDA against r²SCAN+rVV10": {"on_each_member's_sign": {"agree": 1, "disagree": 0, "too_close_to_tell": 1}, "on_each_pair's_order": {"agree": 1, "disagree": 0}, "mean_difference": -0.205, "mean_absolute_difference_as_percent_of_the_mean_size": 50.0, "mean_absolute_difference_in_changes_between_members_as_percent_of_their_mean_size": 13.7}, "RPBE against r²SCAN+rVV10": {"on_each_member's_sign": {"agree": 1, "disagree": 0, "too_close_to_tell": 1}, "on_each_pair's_order": {"agree": 1, "disagree": 0}, "mean_difference": -0.12, "mean_absolute_difference_as_percent_of_the_mean_size": 29.3, "mean_absolute_difference_in_changes_between_members_as_percent_of_their_mean_size": 5.0}, "TASK against r²SCAN+rVV10": {"on_each_member's_sign": {"agree": 1, "disagree": 0, "too_close_to_tell": 1}, "on_each_pair's_order": {"agree": 1, "disagree": 0}, "mean_difference": 0.13, "mean_absolute_difference_as_percent_of_the_mean_size": 31.7, "mean_absolute_difference_in_changes_between_members_as_percent_of_their_mean_size": 5.0}}}, {"quantity": "the electron barrier at the top electrode, with the polarisation pointing away from it, with HSE06's band edges, in eV", "methods_and_checks": ["Each is a shorted, periodic stack at 0 K, relaxed in r²SCAN+rVV10 in VASP from one domain, with interfaces that the learned potential PET-MAD proposed. The other methods are single points on that structure. The electrodes are strained onto the film, by amounts and in cells that can differ between members. An alloy is one ordered arrangement. A stack with an electrode of pure Fe, Co or Ni has collinear spin, and any other has no spin, even if it's magnetic. A barrier is the distance from the Fermi level to the film's band edge, extrapolated to its outermost cations along the straight line of the electrostatic potential at its middle's atoms, whose slope is the field. In a polar (001) fluorite that line is fitted with a tail from each face, which falls to 31% a plane, so its field is the one that the middle would have without the faces' distortions. The values with HSE06's edges are r²SCAN+rVV10's, moved by HSE06's shift of the edge in the film's bulk, so for one bulk their changes are r²SCAN+rVV10's own. These ideal interfaces miss our marks against measured ones, which are rough, oxidised and full of defects. Our 52 barriers with HSE06's edges are a mean of 0.6 eV (28%) off, counting three that we couldn't calculate as wholly wrong, and their changes between electrodes 0.47 eV (94%), with 71% of signs right. In GaN the Fermi level always came out too near the valence band, by up to 1.2 eV. In our own tests, HSE06 in the whole stack differed from its edges alone by a mean of 0.15 eV, and by up to 0.7 (25%). An electrode twice as thick moved two stacks' barriers by up to 0.07 eV (3%), and Quantum ESPRESSO matched VASP's PBEsol barriers to a mean of 0.01 eV (under 1%). Faces of nearly the same energy can have very different barriers, and the search can miss a lower one. Between HfO₂, Hf₀.₅Zr₀.₅O₂ and ZrO₂ on one electrode, beyond the usual shift between those films, 30% of the barriers differed by over 0.25 eV (14% of their mean), and the worst by 2.5 eV, which can reverse the change on switching. So such a difference may come from the face that was found, and not from the film or electrode."], "members": [{"member": "ending in BaO", "HSE06's edges on r²SCAN+rVV10's line-up": 0.92}, {"member": "ending in TiO₂", "note": "It has doubts on the k-mesh and carriers that may spill into the film in r²SCAN+rVV10.", "HSE06's edges on r²SCAN+rVV10's line-up": 1.05}]}, {"quantity": "the electron barrier at the top electrode, with the polarisation pointing away from it, in eV", "methods_and_checks": ["Each is a shorted, periodic stack at 0 K, relaxed in r²SCAN+rVV10 in VASP from one domain, with interfaces that the learned potential PET-MAD proposed. The other methods are single points on that structure. The electrodes are strained onto the film, by amounts and in cells that can differ between members. An alloy is one ordered arrangement. A stack with an electrode of pure Fe, Co or Ni has collinear spin, and any other has no spin, even if it's magnetic. A barrier is the distance from the Fermi level to the film's band edge, extrapolated to its outermost cations along the straight line of the electrostatic potential at its middle's atoms, whose slope is the field. In a polar (001) fluorite that line is fitted with a tail from each face, which falls to 31% a plane, so its field is the one that the middle would have without the faces' distortions. These ideal interfaces miss our marks against measured ones, which are rough, oxidised and full of defects. Our 52 barriers with HSE06's edges are a mean of 0.6 eV (28%) off, counting three that we couldn't calculate as wholly wrong, and their changes between electrodes 0.47 eV (94%), with 71% of signs right. In GaN the Fermi level always came out too near the valence band, by up to 1.2 eV. In our own tests, HSE06 in the whole stack differed from its edges alone by a mean of 0.15 eV, and by up to 0.7 (25%). An electrode twice as thick moved two stacks' barriers by up to 0.07 eV (3%), and Quantum ESPRESSO matched VASP's PBEsol barriers to a mean of 0.01 eV (under 1%). Faces of nearly the same energy can have very different barriers, and the search can miss a lower one. Between HfO₂, Hf₀.₅Zr₀.₅O₂ and ZrO₂ on one electrode, beyond the usual shift between those films, 30% of the barriers differed by over 0.25 eV (14% of their mean), and the worst by 2.5 eV, which can reverse the change on switching. So such a difference may come from the face that was found, and not from the film or electrode."], "members": [{"member": "ending in BaO", "r²SCAN+rVV10": 0.51, "PBEsol": 0.36, "LDA": 0.3, "RPBE": 0.4, "TASK": 0.67}, {"member": "ending in TiO₂", "note": "It has doubts on the k-mesh and carriers that may spill into the film in r²SCAN+rVV10.", "r²SCAN+rVV10": 0.64, "PBEsol": 0.49, "LDA": 0.45, "RPBE": 0.53, "TASK": 0.8}], "agreement": {"margin": 0.05, "all methods": {"on_each_member's_sign": {"agree": 2, "disagree": 0}, "on_each_pair's_order": {"agree": 1, "disagree": 0}}, "PBEsol against r²SCAN+rVV10": {"on_each_member's_sign": {"agree": 2, "disagree": 0}, "on_each_pair's_order": {"agree": 1, "disagree": 0}, "mean_difference": -0.15, "mean_absolute_difference_as_percent_of_the_mean_size": 26.1, "mean_absolute_difference_in_changes_between_members_as_percent_of_their_mean_size": 0.0}, "LDA against r²SCAN+rVV10": {"on_each_member's_sign": {"agree": 2, "disagree": 0}, "on_each_pair's_order": {"agree": 1, "disagree": 0}, "mean_difference": -0.2, "mean_absolute_difference_as_percent_of_the_mean_size": 34.8, "mean_absolute_difference_in_changes_between_members_as_percent_of_their_mean_size": 15.4}, "RPBE against r²SCAN+rVV10": {"on_each_member's_sign": {"agree": 2, "disagree": 0}, "on_each_pair's_order": {"agree": 1, "disagree": 0}, "mean_difference": -0.11, "mean_absolute_difference_as_percent_of_the_mean_size": 19.1, "mean_absolute_difference_in_changes_between_members_as_percent_of_their_mean_size": 0.0}, "TASK against r²SCAN+rVV10": {"on_each_member's_sign": {"agree": 2, "disagree": 0}, "on_each_pair's_order": {"agree": 1, "disagree": 0}, "mean_difference": 0.16, "mean_absolute_difference_as_percent_of_the_mean_size": 27.8, "mean_absolute_difference_in_changes_between_members_as_percent_of_their_mean_size": 0.0}}}, {"quantity": "the upward polarisation in the film's middle, as a share of the bulk's at the same strain, after relaxing from the upward state", "methods_and_checks": ["Each is a shorted, periodic stack at 0 K, relaxed in r²SCAN+rVV10 in VASP from one domain, with interfaces that the learned potential PET-MAD proposed. The other methods are single points on that structure. The electrodes are strained onto the film, by amounts and in cells that can differ between members. An alloy is one ordered arrangement. A stack with an electrode of pure Fe, Co or Ni has collinear spin, and any other has no spin, even if it's magnetic. The barriers' changes on switching also miss our mark. Eight are a mean of 0.7 eV (130%) from measured ones, which is worse than guessing no change. SrRuO₃'s screening length on BaTiO₃ is 2.1 and 3.4 times two measured ones. An electrode twice as thick moved two stacks' changes by 0.05 eV (14 and 10%). Faces of nearly the same energy can have very different barriers, and the search can miss a lower one. Between HfO₂, Hf₀.₅Zr₀.₅O₂ and ZrO₂ on one electrode, beyond the usual shift between those films, 30% of the barriers differed by over 0.25 eV (14% of their mean), and the worst by 2.5 eV, which can reverse the change on switching. So such a difference may come from the face that was found, and not from the film or electrode."], "members": [{"member": "ending in BaO", "r²SCAN+rVV10": 1.04}, {"member": "ending in TiO₂", "note": "It has doubts on the k-mesh and carriers that may spill into the film in r²SCAN+rVV10.", "r²SCAN+rVV10": 0.93}]}, {"quantity": "the top electrode's electron barrier with the polarisation pointing away from it, less that with it pointing towards it, in eV", "methods_and_checks": ["Each is a shorted, periodic stack at 0 K, relaxed in r²SCAN+rVV10 in VASP from one domain, with interfaces that the learned potential PET-MAD proposed. The other methods are single points on that structure. The electrodes are strained onto the film, by amounts and in cells that can differ between members. An alloy is one ordered arrangement. A stack with an electrode of pure Fe, Co or Ni has collinear spin, and any other has no spin, even if it's magnetic. A barrier is the distance from the Fermi level to the film's band edge, extrapolated to its outermost cations along the straight line of the electrostatic potential at its middle's atoms, whose slope is the field. In a polar (001) fluorite that line is fitted with a tail from each face, which falls to 31% a plane, so its field is the one that the middle would have without the faces' distortions. A cubic electrode on a perovskite starts from one registry in both polarities, and otherwise each polarity has its own lowest interfaces. A change in their bonding can outweigh the imperfect screening, and reverse the sign. The barriers' changes on switching also miss our mark. Eight are a mean of 0.7 eV (130%) from measured ones, which is worse than guessing no change. SrRuO₃'s screening length on BaTiO₃ is 2.1 and 3.4 times two measured ones. An electrode twice as thick moved two stacks' changes by 0.05 eV (14 and 10%). Faces of nearly the same energy can have very different barriers, and the search can miss a lower one. Between HfO₂, Hf₀.₅Zr₀.₅O₂ and ZrO₂ on one electrode, beyond the usual shift between those films, 30% of the barriers differed by over 0.25 eV (14% of their mean), and the worst by 2.5 eV, which can reverse the change on switching. So such a difference may come from the face that was found, and not from the film or electrode."], "members": [{"member": "ending in BaO", "r²SCAN+rVV10": -0.3, "PBEsol": -0.29, "LDA": -0.25, "RPBE": -0.26, "TASK": -0.29}, {"member": "ending in TiO₂", "note": "It has doubts on the k-mesh and carriers that may spill into the film in r²SCAN+rVV10.", "r²SCAN+rVV10": 0.62, "PBEsol": 0.61, "LDA": 0.6, "RPBE": 0.61, "TASK": 0.68}], "agreement": {"margin": 0.05, "all methods": {"on_each_member's_sign": {"agree": 2, "disagree": 0}, "on_each_pair's_order": {"agree": 1, "disagree": 0}}, "PBEsol against r²SCAN+rVV10": {"on_each_member's_sign": {"agree": 2, "disagree": 0}, "on_each_pair's_order": {"agree": 1, "disagree": 0}, "mean_difference": 0.0, "mean_absolute_difference_as_percent_of_the_mean_size": 2.2, "mean_absolute_difference_in_changes_between_members_as_percent_of_their_mean_size": 2.2}, "LDA against r²SCAN+rVV10": {"on_each_member's_sign": {"agree": 2, "disagree": 0}, "on_each_pair's_order": {"agree": 1, "disagree": 0}, "mean_difference": 0.015, "mean_absolute_difference_as_percent_of_the_mean_size": 7.6, "mean_absolute_difference_in_changes_between_members_as_percent_of_their_mean_size": 7.6}, "RPBE against r²SCAN+rVV10": {"on_each_member's_sign": {"agree": 2, "disagree": 0}, "on_each_pair's_order": {"agree": 1, "disagree": 0}, "mean_difference": 0.015, "mean_absolute_difference_as_percent_of_the_mean_size": 5.4, "mean_absolute_difference_in_changes_between_members_as_percent_of_their_mean_size": 5.4}, "TASK against r²SCAN+rVV10": {"on_each_member's_sign": {"agree": 2, "disagree": 0}, "on_each_pair's_order": {"agree": 1, "disagree": 0}, "mean_difference": 0.035, "mean_absolute_difference_as_percent_of_the_mean_size": 7.6, "mean_absolute_difference_in_changes_between_members_as_percent_of_their_mean_size": 5.4}}}, {"quantity": "the top electrode's effective screening length, in Å", "methods_and_checks": ["Each is a shorted, periodic stack at 0 K, relaxed in r²SCAN+rVV10 in VASP from one domain, with interfaces that the learned potential PET-MAD proposed. The other methods are single points on that structure. The electrodes are strained onto the film, by amounts and in cells that can differ between members. An alloy is one ordered arrangement. A stack with an electrode of pure Fe, Co or Ni has collinear spin, and any other has no spin, even if it's magnetic. A barrier is the distance from the Fermi level to the film's band edge, extrapolated to its outermost cations along the straight line of the electrostatic potential at its middle's atoms, whose slope is the field. In a polar (001) fluorite that line is fitted with a tail from each face, which falls to 31% a plane, so its field is the one that the middle would have without the faces' distortions. The effective screening length is ε₀ times the barrier's change on switching, over the displacement field's. A cubic electrode on a perovskite starts from one registry in both polarities, and otherwise each polarity has its own lowest interfaces. A change in their bonding can outweigh the imperfect screening, and reverse the sign. The barriers' changes on switching also miss our mark. Eight are a mean of 0.7 eV (130%) from measured ones, which is worse than guessing no change. SrRuO₃'s screening length on BaTiO₃ is 2.1 and 3.4 times two measured ones. An electrode twice as thick moved two stacks' changes by 0.05 eV (14 and 10%). Faces of nearly the same energy can have very different barriers, and the search can miss a lower one. Between HfO₂, Hf₀.₅Zr₀.₅O₂ and ZrO₂ on one electrode, beyond the usual shift between those films, 30% of the barriers differed by over 0.25 eV (14% of their mean), and the worst by 2.5 eV, which can reverse the change on switching. So such a difference may come from the face that was found, and not from the film or electrode."], "members": [{"member": "ending in BaO", "r²SCAN+rVV10": -0.024}, {"member": "ending in TiO₂", "note": "It has doubts on the k-mesh and carriers that may spill into the film in r²SCAN+rVV10.", "r²SCAN+rVV10": 0.058}]}, {"quantity": "the field along the polarisation, in MV/cm", "methods_and_checks": ["Each is a shorted, periodic stack at 0 K, relaxed in r²SCAN+rVV10 in VASP from one domain, with interfaces that the learned potential PET-MAD proposed. The other methods are single points on that structure. The electrodes are strained onto the film, by amounts and in cells that can differ between members. An alloy is one ordered arrangement. A stack with an electrode of pure Fe, Co or Ni has collinear spin, and any other has no spin, even if it's magnetic. A barrier is the distance from the Fermi level to the film's band edge, extrapolated to its outermost cations along the straight line of the electrostatic potential at its middle's atoms, whose slope is the field. In a polar (001) fluorite that line is fitted with a tail from each face, which falls to 31% a plane, so its field is the one that the middle would have without the faces' distortions. A cubic electrode on a perovskite starts from one registry in both polarities, and otherwise each polarity has its own lowest interfaces. A change in their bonding can outweigh the imperfect screening, and reverse the sign. The barriers' changes on switching also miss our mark. Eight are a mean of 0.7 eV (130%) from measured ones, which is worse than guessing no change. SrRuO₃'s screening length on BaTiO₃ is 2.1 and 3.4 times two measured ones. An electrode twice as thick moved two stacks' changes by 0.05 eV (14 and 10%). Faces of nearly the same energy can have very different barriers, and the search can miss a lower one. Between HfO₂, Hf₀.₅Zr₀.₅O₂ and ZrO₂ on one electrode, beyond the usual shift between those films, 30% of the barriers differed by over 0.25 eV (14% of their mean), and the worst by 2.5 eV, which can reverse the change on switching. So such a difference may come from the face that was found, and not from the film or electrode."], "members": [{"member": "ending in BaO", "r²SCAN+rVV10": 0.88, "PBEsol": 0.85, "LDA": 0.73, "RPBE": 0.77, "TASK": 0.85}, {"member": "ending in TiO₂", "note": "It has doubts on the k-mesh and carriers that may spill into the film in r²SCAN+rVV10.", "r²SCAN+rVV10": -1.83, "PBEsol": -1.79, "LDA": -1.76, "RPBE": -1.8, "TASK": -2.0}], "agreement": {"margin": 0.3, "all methods": {"on_each_member's_sign": {"agree": 2, "disagree": 0}, "on_each_pair's_order": {"agree": 1, "disagree": 0}}, "PBEsol against r²SCAN+rVV10": {"on_each_member's_sign": {"agree": 2, "disagree": 0}, "on_each_pair's_order": {"agree": 1, "disagree": 0}, "mean_difference": 0.005, "mean_absolute_difference_as_percent_of_the_mean_size": 2.6, "mean_absolute_difference_in_changes_between_members_as_percent_of_their_mean_size": 2.6}, "LDA against r²SCAN+rVV10": {"on_each_member's_sign": {"agree": 2, "disagree": 0}, "on_each_pair's_order": {"agree": 1, "disagree": 0}, "mean_difference": -0.04, "mean_absolute_difference_as_percent_of_the_mean_size": 8.1, "mean_absolute_difference_in_changes_between_members_as_percent_of_their_mean_size": 8.1}, "RPBE against r²SCAN+rVV10": {"on_each_member's_sign": {"agree": 2, "disagree": 0}, "on_each_pair's_order": {"agree": 1, "disagree": 0}, "mean_difference": -0.04, "mean_absolute_difference_as_percent_of_the_mean_size": 5.2, "mean_absolute_difference_in_changes_between_members_as_percent_of_their_mean_size": 5.2}, "TASK against r²SCAN+rVV10": {"on_each_member's_sign": {"agree": 2, "disagree": 0}, "on_each_pair's_order": {"agree": 1, "disagree": 0}, "mean_difference": -0.1, "mean_absolute_difference_as_percent_of_the_mean_size": 7.4, "mean_absolute_difference_in_changes_between_members_as_percent_of_their_mean_size": 5.2}}}]}